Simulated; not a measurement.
{"title": "H₂O replacing NH₂ on (*Si)₂(*SiH)Si(NH₂), on Si(100)-(2×1), with one NH₂ and one H on each dimer, and every NH₂ on the same side of the row", "sort": "exchange of an end group", "process": "chemical etching, by neutral molecules or atoms in a vacuum, with no ions, light or solvent", "equation": "(*Si)₂(*SiH)Si(NH₂) + H₂O(g) → (*Si)₂(*SiH)Si(OH) + NH₃(g)", "notation": "A star marks an atom that is bound to the rest of the solid, a dot a dangling bond, and (g) one molecule or atom in the gas.", "surface": "Si(100)-(2×1), with one NH₂ and one H on each dimer, and every NH₂ on the same side of the row.", "molecules": ["H₂O, water"], "series": [{"series": "A molecule breaks one of a surface atom's bonds (the proton's relay: none; the surface: Si(100)-(2×1), with one NH₂ and one H on each dimer, and every NH₂ on the same side of the row; the site: 1; the bond: to NH₂; the atom's end groups: (NH₂); the atom's bonds to the solid: 3)", "what_changes": "the etchant", "here": "H₂O"}, {"series": "A molecule breaks one of a surface atom's bonds (the etchant: H₂O; the surface: Si(100)-(2×1), with one NH₂ and one H on each dimer, and every NH₂ on the same side of the row; the site: 1; the bond: to NH₂; the atom's end groups: (NH₂); the atom's bonds to the solid: 3)", "what_changes": "the proton's relay", "here": "none"}, {"series": "A molecule breaks one of a surface atom's bonds (the etchant: H₂O; the proton's relay: none; the atom's end groups: (NH₂); the atom's bonds to the solid: 3; the kind of bond: an end group's)", "what_changes": "the surface and its site", "here": "Si(100)-(2×1), with one NH₂ and one H on each dimer, and every NH₂ on the same side of the row; site 1; (*Si)₂(*SiH)Si(NH₂); bond to NH₂"}], "method": {"slab": "The slab was cut from the bulk crystal, with 7 atomic layers and an H-capped back. The lowest 2 layers and their H are held. The top's arrangement is the lowest in DFT of several that annealing with the learned potential PET-MAD-S proposed. For this record DFT relaxed all but the 32 held atoms of the slab's 88 (Si₅₆N₄H₂₈), in a periodic cell of 10.87 by 10.87 Å at 90° (1.18 nm²) that is 27.5 Å high. The cell's sides and the held atoms' places were set beforehand, with our DFT code, another plane-wave PAW code.", "dft": "Plane-wave PAW DFT in VASP 6.6.1, with a cutoff of 500 eV, a 2×2 mesh of k-points shifted from Γ by 0.5 and 0.5 of a step, Gaussian smearing of 0.01 eV and a dipole correction. Each gas is one molecule in a box, at the same cutoff. The PAW datasets are VASP's H_GW, N_GW_new, O_GW_new and Si, whose projectors are applied in real space on slabs. Structures were converged on r²SCAN+rVV10's own forces, to 0.03 eV/Å unless a doubt says otherwise, by our optimiser, in which a learned potential only chooses the next point. Each energy is then a single point from a fresh start, with its total moment held at a whole number. Where a closed shell on a slab had orbitals that polarise easily, or a narrow gap, a start with opposed moments was tried too, and a triplet if that won, if the gap was narrow or, in r²SCAN+rVV10, if one atom had filled and empty levels close together. A molecule with a small gap was tried at other total moments. Other methods began from r²SCAN+rVV10's moments, and on a slab kept an open shell's total. The lowest state is given, and that search can miss a lower one. The values in HSE06-D3(BJ), rev-vdW-DF2 and RPBE are such single points on r²SCAN+rVV10's structures, and not those methods' own minima or saddles. RPBE has no dispersion term, so can put a state that dispersion binds, as it does a large adsorbed molecule, far too high. Short launches in RPBE start each run, seed its spins, and print the charges of r²SCAN+rVV10's orbitals, which they then hold still. Their energies and forces, of which VASP can warn, aren't used. HSE06's exact exchange is on VASP's coarser grid (PRECFOCK = Fast), which by an estimate puts about 1% of such cases off by 0.02 to 0.05 eV, or over 10% of a small value.", "search": "Paths were searched with the potential PET-MAD (PET-MAD-S 1.6, learned from r²SCAN without spin), with D3(BJ) added. From 1 choice of reacting atoms it relaxed 179 poses with the bonds half made, tried to climb from 26 of them to saddles, and drove the bonds from 16 other starts, and found 40 paths, repeats included. 4 of the lowest paths were then tried in DFT. The record gives one that runs downhill from the gas if there is one, and otherwise the lowest, preferring those without side reactions. Each saddle has a negative curvature in DFT, and was followed down on both sides. A lower path, or another reaction altogether, may exist. Any barrier between the gas and the path's start wasn't searched for in DFT. Beside those counts, a second search from 40 new starts, with another learned potential, offered DFT one further path. The path that is given came from it. The lowest product was also sought by a second search, from new starts.", "clusters": "A value “on a cluster” is the slab's in HSE06-D3(BJ), plus the named method's less HSE06-D3(BJ)'s on H20N2OSi9, which is cut from each structure around the reacting atoms, with H on its 12 cut bonds. A gas is its own cluster. Those runs are PySCF's, all-electron and scalar-relativistic (X2C), with density fitting and no counterpoise correction. The functionals are in x2c-TZVPPall with added diffuse functions, and the VV10 and rVV10 terms are evaluated on densities that were converged without them. Whatever the cluster leaves out, such as most of a molecule's binding by dispersion, stays the hybrid's. As a test of the cut, the change from r²SCAN+rVV10 to HSE06-D3(BJ) in the barrier differs by 0.01 eV between cluster and slab, or 1% of that value. In six steps of deposition, ωB97M-V's values on a cluster lay a mean 0.07 eV (6%) from its values on the whole slab in our DFT code, mostly binding more, and 0.19 eV (25%) for one adsorption.", "zero_point_terms": "They are harmonic, from the vibrations of 11 atoms at and around the reacting bonds, with all the others held. DFT's are from central differences of 0.03 Å, which soften the turning of an X–H, so that a free H₂'s or HF's reads up to about 200i cm⁻¹. "}, "known_errors": ["Where 17 saddles from the same search were set against experiments, mostly for small molecules on silicon and metals, r²SCAN+rVV10's energy from the gas was off by 0.38 eV on average (70% of their mean size), and too low in 16. Against seven measured activation energies of eliminations from silanes, halodisilanes and germanes in the gas, r²SCAN+rVV10 with zero-point terms was off by 0.18 eV on average (8%), and missed our mark on the changes between like reactions (0.28 eV off, or about 100% of their mean size). On those molecules ωB97M-V (7%) and CCSD(T) (5%) met our marks. The highest step of one atom's removal didn't predict the measured activation energies of eight whole etches of Si and SiO₂, and missed our mark. Three of those, all by halogens or their atoms, had a stage for which no path to a stable product was found, and the other five were off by 0.8 eV on average (about 80%). These checks, and any counts of repeated searches, are from calculations in our DFT code, another code. The quickest 26 of 28 steps that were searched afresh in both codes had the same sort of outcome, though in one a search found only a part of the path. Their r²SCAN+rVV10 barriers and other energies differed by a mean 0.018 eV (under 2%), and by at most 0.05 eV but for two reaction energies (0.13 and 0.28 eV), whose searches probably found different products. The other 2 weren't compared.", "In a random 44 steps with a whole barrier, a harder search from another seed moved that by a mean 0.04 eV (3%), and lowered no highest saddle by over 0.05 eV, but in two it found only a barrier 0.3 or 0.5 eV (5 or 48%) higher. Of eight with a partial or stray path, it lowered one by 1.05 eV (75% of those barriers' mean). Of 11 with no barrier, it gave a saddle in one. ", "Energies are electronic ones, extrapolated to no smearing, with no zero-point, thermal or entropy terms and no spin–orbit coupling. They hold for this slab and coverage, and the slab's size wasn't varied for this case."], "reacting_bonds": {"mechanism_searched": "The reacting Si atom gains OH, and the N atom from which it parts gains H.", "site_and_mechanism": "directly", "bonds_to_form": ["Si49–O89", "N73–H90"], "bonds_to_break": ["O89–H90", "Si49–N73"]}, "outcome": "Three saddles were found on the path.", "values": [{"quantity": "barrier", "definition": "The energy of saddle 2 less that of the path's start. It's the path's largest rise from a minimum to a later saddle.", "eV": {"r²SCAN+rVV10": 0.85, "HSE06-D3(BJ)": 0.95, "rev-vdW-DF2": 0.72, "RPBE": 1.01, "ωB97M-V on a cluster": 0.86}, "agreement": "The slab's 3 methods with dispersion span 0.23 eV, or 27% of r²SCAN+rVV10's value.", "zero_point_term_to_add_eV": {"r²SCAN+rVV10": 0.05}}, {"quantity": "saddle's energy from the gas", "definition": "The energy of saddle 2 less that of the reactants apart. It's negative where the saddle lies below the gas's level.", "eV": {"r²SCAN+rVV10": 0.3, "HSE06-D3(BJ)": 0.43, "rev-vdW-DF2": 0.2, "RPBE": 0.82, "ωB97M-V on a cluster": 0.36}, "agreement": "The slab's 3 methods with dispersion agree on the sign, and span 0.23 eV, or 77% of r²SCAN+rVV10's value. RPBE, without dispersion, has the same sign as r²SCAN+rVV10.", "zero_point_term_to_add_eV": {"r²SCAN+rVV10": 0.14}}, {"quantity": "reverse barrier", "definition": "The energy of saddle 2 less that of the path's end. It's the largest such rise on the way back from the path's end.", "eV": {"r²SCAN+rVV10": 0.93, "HSE06-D3(BJ)": 0.98, "rev-vdW-DF2": 0.77, "RPBE": 0.94, "ωB97M-V on a cluster": 0.97}, "agreement": "The slab's 3 methods with dispersion span 0.21 eV, or 23% of r²SCAN+rVV10's value.", "zero_point_term_to_add_eV": {"r²SCAN+rVV10": 0.04}}, {"quantity": "adsorption energy", "definition": "The energy of the path's start less that of the reactants apart. It's negative where the gas binds, before it reacts. Only places near the reacting sites were searched.", "eV": {"r²SCAN+rVV10": -0.55, "HSE06-D3(BJ)": -0.52, "rev-vdW-DF2": -0.52, "RPBE": -0.19, "ωB97M-V on a cluster": -0.5}, "agreement": "The slab's 3 methods with dispersion agree on the sign, and span 0.03 eV, or 5% of r²SCAN+rVV10's value. RPBE, without dispersion, has the same sign as r²SCAN+rVV10.", "zero_point_term_to_add_eV": {"r²SCAN+rVV10": 0.09}}, {"quantity": "reaction energy", "definition": "The energy of the products apart less that of the reactants apart. It's negative where the step releases energy. The surface after was relaxed from this path's end, and may not be in its lowest form.", "eV": {"r²SCAN+rVV10": -0.44, "HSE06-D3(BJ)": -0.37, "rev-vdW-DF2": -0.41, "RPBE": -0.45, "ωB97M-V on a cluster": -0.41}, "agreement": "The slab's 3 methods with dispersion agree on the sign, and span 0.07 eV, or 16% of r²SCAN+rVV10's value. RPBE, without dispersion, has the same sign as r²SCAN+rVV10.", "zero_point_term_to_add_eV": {"r²SCAN+rVV10": 0.03}}, {"quantity": "reaction energy before anything leaves", "definition": "The energy of the path's end less that of the reactants apart.", "eV": {"r²SCAN+rVV10": -0.64, "HSE06-D3(BJ)": -0.55, "rev-vdW-DF2": -0.57, "RPBE": -0.12, "ωB97M-V on a cluster": -0.6}, "agreement": "The slab's 3 methods with dispersion agree on the sign, and span 0.09 eV, or 14% of r²SCAN+rVV10's value. RPBE, without dispersion, has the same sign as r²SCAN+rVV10.", "zero_point_term_to_add_eV": {"r²SCAN+rVV10": 0.1}}, {"quantity": "desorption energy of what leaves", "definition": "The energy of the products apart less that of the path's end. It includes the surface's relaxation afterwards, and no barrier to it was searched for.", "eV": {"r²SCAN+rVV10": 0.2, "HSE06-D3(BJ)": 0.18, "rev-vdW-DF2": 0.16, "RPBE": -0.33, "ωB97M-V on a cluster": 0.19}, "agreement": "The slab's 3 methods with dispersion agree on the sign, and span 0.04 eV, or 20% of r²SCAN+rVV10's value. RPBE, without dispersion, has the opposite sign to r²SCAN+rVV10.", "zero_point_term_to_add_eV": {"r²SCAN+rVV10": -0.06}}], "rate_constants": {"about": "log₁₀ of rates in s⁻¹ over one saddle at one site, by harmonic transition-state theory. Each takes its method's energies, and r²SCAN+rVV10's quantum vibrations of the atoms that the zero-point terms cover, with those under 50 cm⁻¹ raised to that. The spread is that of the methods with dispersion. It isn't the whole error, since tunnelling, other paths, anharmonic motion and the other atoms' entropy are left out. None is given where a barrier is too low for the theory, or from a molecule that the method binds by under 3kT. They haven't been checked against measurements, and aren't rates of growth or etching.", "tables": [{"of": "From the gas over saddle 2. It's for a free site and an ideal gas at 1 Torr, and holds while adsorbed molecules mostly desorb again. None is given where they would mostly fill the site.", "rates": [{"celsius": 25, "log10_per_second": {"r²SCAN+rVV10": -5.4, "HSE06-D3(BJ)": -7.6, "rev-vdW-DF2": -3.8, "RPBE": -14.2, "ωB97M-V on a cluster": -6.5}, "spread_in_decades": 3.8}, {"celsius": 250, "log10_per_second": {"r²SCAN+rVV10": -2.5, "HSE06-D3(BJ)": -3.8, "rev-vdW-DF2": -1.6, "RPBE": -7.6, "ωB97M-V on a cluster": -3.2}, "spread_in_decades": 2.2}, {"celsius": 600, "log10_per_second": {"r²SCAN+rVV10": -1.0, "HSE06-D3(BJ)": -1.7, "rev-vdW-DF2": -0.4, "RPBE": -4.0, "ωB97M-V on a cluster": -1.4}, "spread_in_decades": 1.3}]}, {"of": "From the path's start over saddle 2. The molecule can desorb instead, so this doesn't rank gases by how readily they react.", "rates": [{"celsius": 25, "log10_per_second": {"r²SCAN+rVV10": -3.6, "HSE06-D3(BJ)": -5.3, "rev-vdW-DF2": -1.5, "RPBE": -6.4, "ωB97M-V on a cluster": -3.8}, "spread_in_decades": 3.8}, {"celsius": 250, "log10_per_second": {"r²SCAN+rVV10": 2.7, "HSE06-D3(BJ)": 1.7, "rev-vdW-DF2": 3.9, "RPBE": null, "ωB97M-V on a cluster": 2.6}, "spread_in_decades": 2.2}, {"celsius": 600, "log10_per_second": {"r²SCAN+rVV10": 6.0, "HSE06-D3(BJ)": 5.4, "rev-vdW-DF2": 6.7, "RPBE": null, "ωB97M-V on a cluster": 5.9}, "spread_in_decades": 1.3}]}, {"of": "Backwards from the path's end over saddle 2. The molecule can desorb instead, so this doesn't rank gases by how readily they react.", "rates": [{"celsius": 25, "log10_per_second": {"r²SCAN+rVV10": -4.8, "HSE06-D3(BJ)": -5.6, "rev-vdW-DF2": -2.1, "RPBE": null, "ωB97M-V on a cluster": -5.4}, "spread_in_decades": 3.5}]}]}, "notes": ["A separate search over sites and conformers found no product of this equation alone that lies more than 0.05 eV below this path's."], "states": {"about": "All of these are r²SCAN+rVV10's, unless a key names another method. An atom's number is its place in the cell, and a bonded neighbour is any atom within about 1.3 times the sum of the covalent radii, which at a saddle can be a mere contact. Energies count from the surface before the step, with any arriving gas far away. An imaginary wavenumber is from DFT's curvature along a direction that the optimiser's model gave, so its size is roughly a lower limit. Stiff vibrations are the harmonic ones above 1300 cm⁻¹, of the atoms around the reacting bonds alone. A slab's gap and edges are those of the whole thin slab at its k-points, surface states and underside included, so they aren't the material's own. Those points omit Γ, so they can overstate even the slab's gap, and serve only to compare states. Where a molecule has no bound empty level, its LUMO is a state of its box. The dipole is the whole cell's, and is positive where its positive end is on top. Bader's charges are left out where their basins were doubtful, and on a slab with covalent bonds between like atoms, where their signs can mislead. Hirshfeld's are on another scale, and are usually several times smaller. ", "in_order": [{"state": "the surface before the step", "is": "a minimum", "lengths_Å": {"Si49–N73": 1.74}, "stiff_vibrations_per_cm": [1567, 2124, 3480, 3566], "bonded_neighbours_Å": {"Si49": "N73 1.74, Si41 2.36, Si48 2.37, Si52 2.42", "N73": "H75 1.01, H74 1.01, Si49 1.74"}, "hirshfeld_charges_e": {"Si49": 0.15, "N73": -0.3}, "gap_eV": {"r²SCAN+rVV10": 1.52, "HSE06-D3(BJ)": 1.96}, "band_edges_from_the_vacuum_eV": {"r²SCAN+rVV10": {"highest_filled": -4.54, "lowest_empty": -3.02}, "HSE06-D3(BJ)": {"highest_filled": -4.84, "lowest_empty": -2.87}}, "dipole_e_Å": 0.43}, {"state": "the arriving gas", "is": "a molecule of H₂O", "lengths_Å": {"O89–H90": 0.96}, "stiff_vibrations_per_cm": [1629, 3778, 3882], "bonded_neighbours_Å": {"O89": "H90 0.96, H91 0.96", "H90": "O89 0.96"}, "hirshfeld_charges_e": {"O89": -0.31, "H90": 0.15}, "homo_lumo_gap_eV": {"r²SCAN+rVV10": 7.19, "HSE06-D3(BJ)": 7.95}}, {"state": "the path's start", "is": "a minimum", "energy_eV": -0.55, "lengths_Å": {"Si49–O89": 3.63, "N73–H90": 1.84, "O89–H90": 0.99, "Si49–N73": 1.77}, "stiff_vibrations_per_cm": [1569, 1652, 2109, 3284, 3430, 3532, 3836], "bonded_neighbours_Å": {"Si49": "N73 1.77, Si48 2.36, Si41 2.36, Si52 2.42", "N73": "H75 1.02, H74 1.02, Si49 1.77", "O89": "H91 0.96, H90 0.99", "H90": "O89 0.99"}, "hirshfeld_charges_e": {"Si49": 0.15, "N73": -0.26, "O89": -0.28, "H90": 0.09}, "gap_eV": {"r²SCAN+rVV10": 1.52, "HSE06-D3(BJ)": 1.97}, "dipole_e_Å": 0.32}, {"state": "saddle 1", "is": "a saddle", "energy_eV": 0.04, "lengths_Å": {"Si49–O89": 3.17, "N73–H90": 1.26, "O89–H90": 1.24, "Si49–N73": 1.84}, "angles_deg": {"H90–O89–Si49": 41, "N73–Si49–O89": 52, "O89–H90–N73": 168, "Si49–N73–H90": 98}, "imaginary_wavenumber_per_cm": 687, "stiff_vibrations_per_cm": [1429, 1597, 1696, 2088, 3429, 3505, 3760], "bonded_neighbours_Å": {"Si49": "N73 1.84, Si48 2.33, Si41 2.34, Si52 2.40", "N73": "H75 1.02, H74 1.02, H90 1.26, Si49 1.84", "O89": "H91 0.96, H90 1.24, Si50 2.00", "H90": "O89 1.24, N73 1.26"}, "hirshfeld_charges_e": {"Si49": 0.13, "N73": -0.19, "O89": -0.24, "H90": 0.09}, "gap_eV": {"r²SCAN+rVV10": 1.43, "HSE06-D3(BJ)": 1.85}, "dipole_e_Å": 0.65, "other_bonds_since_the_reactants": "Si50–O89 formed"}, {"state": "intermediate 1", "is": "a minimum", "energy_eV": -0.08, "lengths_Å": {"Si49–O89": 3.11, "N73–H90": 1.05, "O89–H90": 1.73, "Si49–N73": 1.9}, "other_bonds_since_the_reactants": "Si50–O89 formed"}, {"state": "saddle 2", "is": "a saddle", "energy_eV": 0.3, "lengths_Å": {"Si49–O89": 2.2, "N73–H90": 1.02, "O89–H90": 2.24, "Si49–N73": 1.92}, "angles_deg": {"H90–O89–Si49": 67, "N73–Si49–O89": 79, "O89–H90–N73": 102, "Si49–N73–H90": 109}, "imaginary_wavenumber_per_cm": 210, "stiff_vibrations_per_cm": [1337, 1620, 1644, 2082, 3021, 3410, 3479, 3708], "bonded_neighbours_Å": {"Si49": "N73 1.92, O89 2.20, Si41 2.34, Si52 2.39, Si48 2.44", "N73": "H90 1.02, H75 1.02, H74 1.04, Si49 1.92", "O89": "H91 0.97, Si50 2.13, Si49 2.20", "H90": "N73 1.02"}, "hirshfeld_charges_e": {"Si49": 0.16, "N73": -0.13, "O89": -0.29, "H90": 0.14}, "gap_eV": {"r²SCAN+rVV10": 1.4, "HSE06-D3(BJ)": 1.83}, "dipole_e_Å": 0.83, "other_bonds_since_the_reactants": "Si50–O89 formed"}, {"state": "intermediate 2", "is": "a minimum", "energy_eV": -0.46, "lengths_Å": {"Si49–O89": 1.7, "N73–H90": 1.02, "O89–H90": 2.53, "Si49–N73": 2.09}}, {"state": "saddle 3", "is": "a saddle", "energy_eV": -0.33, "lengths_Å": {"Si49–O89": 1.69, "N73–H90": 1.01, "O89–H90": 2.6, "Si49–N73": 2.56}, "angles_deg": {"H90–O89–Si49": 89, "N73–Si49–O89": 68, "O89–H90–N73": 73, "Si49–N73–H90": 110}, "stiff_vibrations_per_cm": [1622, 1631, 2060, 3416, 3534, 3558, 3777], "bonded_neighbours_Å": {"Si49": "O89 1.69, Si41 2.37, Si48 2.38, Si52 2.45", "N73": "H90 1.01, H75 1.02, H74 1.02", "O89": "H91 0.96, Si49 1.69", "H90": "N73 1.01"}, "hirshfeld_charges_e": {"Si49": 0.18, "N73": -0.22, "O89": -0.29, "H90": 0.11}, "gap_eV": {"r²SCAN+rVV10": 1.52, "HSE06-D3(BJ)": 1.97}, "dipole_e_Å": 0.49}, {"state": "the path's end", "is": "a minimum", "energy_eV": -0.64, "lengths_Å": {"Si49–O89": 1.68, "N73–H90": 1.01, "O89–H90": 2.34, "Si49–N73": 3.62}, "stiff_vibrations_per_cm": [1626, 1672, 2109, 3418, 3536, 3563, 3784], "bonded_neighbours_Å": {"Si49": "O89 1.68, Si41 2.35, Si48 2.37, Si52 2.41", "N73": "H90 1.01, H75 1.01, H74 1.02", "O89": "H91 0.96, Si49 1.68", "H90": "N73 1.01"}, "hirshfeld_charges_e": {"Si49": 0.17, "N73": -0.27, "O89": -0.29, "H90": 0.08}, "gap_eV": {"r²SCAN+rVV10": 1.52, "HSE06-D3(BJ)": 1.97}, "dipole_e_Å": 0.51}, {"state": "the surface after the step", "is": "a minimum", "lengths_Å": {"Si49–O89": 1.66}, "stiff_vibrations_per_cm": [2124, 3673], "bonded_neighbours_Å": {"Si49": "O89 1.66, Si48 2.36, Si41 2.36, Si52 2.42", "O89": "H91 0.97, Si49 1.66"}, "hirshfeld_charges_e": {"Si49": 0.17, "O89": -0.31}, "gap_eV": {"r²SCAN+rVV10": 1.53, "HSE06-D3(BJ)": 1.97}, "band_edges_from_the_vacuum_eV": {"r²SCAN+rVV10": {"highest_filled": -4.65, "lowest_empty": -3.12}, "HSE06-D3(BJ)": {"highest_filled": -4.95, "lowest_empty": -2.98}}, "dipole_e_Å": 0.37}, {"state": "the leaving gas", "is": "a molecule of NH₃", "lengths_Å": {"N73–H90": 1.01}, "stiff_vibrations_per_cm": [1662, 1662, 3443, 3565, 3565], "bonded_neighbours_Å": {"N73": "H90 1.01, H74 1.01, H75 1.01", "H90": "N73 1.01"}, "hirshfeld_charges_e": {"N73": -0.3, "H90": 0.1}, "homo_lumo_gap_eV": {"r²SCAN+rVV10": 6.21, "HSE06-D3(BJ)": 6.76}}]}, "structures": {"about": "Positions in Å of the reacting groups and the atoms that hold them, with the vacuum along +z. The minima and saddles are r²SCAN+rVV10's. The slab is periodic in its plane, so two bonded atoms may be printed a cell apart.", "the path's start": "Si41 4.17 6.74 13.78; Si48 1.44 4.00 13.67; Si49 3.20 4.93 14.93; Si50 5.99 7.69 15.00; Si52 4.92 3.22 14.92; N73 2.76 5.30 16.60; H74 2.14 4.60 17.01; H75 2.33 6.21 16.74; O89 5.27 5.60 17.84; H90 4.37 5.40 17.49; H91 5.69 4.75 17.98", "saddle 1": "Si41 4.18 6.76 13.75; Si48 1.38 3.96 13.67; Si49 3.20 4.89 14.77; Si50 5.84 7.57 15.29; Si52 4.92 3.22 14.87; N73 2.93 5.40 16.51; H74 2.64 4.64 17.12; H75 2.23 6.14 16.60; O89 5.23 6.33 16.73; H90 4.08 5.86 16.75; H91 5.87 5.64 16.93", "saddle 2": "Si41 4.14 6.80 13.68; Si48 1.51 4.03 13.69; Si49 3.38 4.97 14.94; Si50 5.82 7.51 15.17; Si52 4.94 3.16 14.90; N73 2.34 5.16 16.54; H74 1.74 4.32 16.72; H75 1.70 5.96 16.43; O89 4.84 5.96 16.26; H90 2.96 5.37 17.32; H91 5.48 5.37 16.70", "saddle 3": "Si41 4.14 6.71 13.77; Si48 1.48 4.00 13.78; Si49 3.25 4.93 15.07; Si50 5.95 7.68 14.96; Si52 4.96 3.19 14.86; N73 1.19 6.00 16.16; H74 1.08 5.20 16.78; H75 0.29 6.22 15.74; O89 3.45 5.11 16.74; H90 1.46 6.79 16.73; H91 4.11 4.49 17.07", "the path's end": "Si41 4.17 6.73 13.71; Si48 1.43 4.01 13.79; Si49 3.29 4.93 14.94; Si50 5.95 7.68 14.95; Si52 4.96 3.20 14.90; N73 0.08 5.62 16.48; H74 0.35 4.77 16.95; H75 -0.70 6.03 16.98; O89 3.06 5.44 16.52; H90 0.87 6.26 16.57; H91 2.81 4.74 17.14"}, "run_times": ["search for the step's paths with the learned potential PET-MAD and D3(BJ) (91 atoms): 4,882 s on 16 vCPUs (AMD EPYC).", "starts for a second search with the learned potential PET-MAD and D3(BJ) (91 atoms): 286 s on 8 vCPUs (AMD EPYC).", "searches for saddles and their ends with a learned potential, and not DFT (91 atoms): 151 s on one shared H100.", "single points on a second search's paths with the learned potential PET-MAD and D3(BJ) (91 atoms): 69 s on 4 vCPUs (Intel Xeon).", "search for the lowest product with the learned potential PET-MAD and D3(BJ) (91 atoms): 417 s on 16 vCPUs (AMD EPYC).", "first guesses at the step's saddles with the learned potential PET-MAD and D3(BJ) (91 atoms): 513 s on 16 vCPUs (AMD EPYC).", "relaxations with a learned potential, and not DFT (87 atoms): 11 s on one shared H100.", "checks of the proposed structures with the learned potential PET-MAD and D3(BJ) (91 atoms): 29 s on 8 vCPUs (AMD EPYC).", "single points of a molecule or a capped cluster in HSE06-D3(BJ), ωB97M-V, r²SCAN+rVV10, in a triple-zeta basis, in PySCF, 7 runs (28 to 32 atoms): 252 to 346 s each on 16 vCPUs (AMD EPYC, Intel Xeon).", "single points of a molecule or a capped cluster in HSE06-D3(BJ), ωB97M-V, r²SCAN+rVV10, in a triple-zeta basis, in PySCF, 2 runs (3 to 4 atoms): 12 to 18 s each on 8 vCPUs (AMD EPYC, Intel Xeon)."]}